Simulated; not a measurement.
{"formula": "TlReO4", "space_group": "P2_1/c", "property": "effective masses", "method": {"name": "r²SCAN without spin–orbit coupling or phonons, as the bare bands' conductivity masses, averaged over each edge's carriers at 300 K", "program": "The DFT code and BoltzTraP2 26.3.1"}, "notes": ["A carrier's mass is the harmonic mean over directions.", "The distance to the next band is the least at one k-point, among the states within 0.1 eV of the edge.", "Spin–orbit coupling on its heavy atoms can change the masses markedly.", "Coordinates of k are in the reciprocal axes of the conventional cell.", "The remaining notes are on the crystal's structure and ground state.", "The gap in r²SCAN is typically 20 to 30% too narrow, by our tests."], "caution": "Some of these results are doubtful; see the notes after them.", "structure": {"cell": {"a": 17.46, "b": 13.103, "c": 5.685, "beta": 90.58}, "sites": [["Tl", "4e", 0.0792, 0.1294, 0.4747], ["Tl", "4e", 0.2458, 0.6307, 0.9887], ["Tl", "4e", 0.4153, 0.1237, 0.4934], ["Re", "4e", 0.0832, 0.6126, 0.5305], ["Re", "4e", 0.2501, 0.1244, 0.9834], ["Re", "4e", 0.4166, 0.6279, 0.4935], ["O", "4e", 0.0097, 0.692, 0.4386], ["O", "4e", 0.077, 0.59, 0.8305], ["O", "4e", 0.0776, 0.4995, 0.3749], ["O", "4e", 0.1703, 0.6706, 0.4736], ["O", "4e", 0.1818, 0.2039, 0.8583], ["O", "4e", 0.2106, 0.0561, 0.2127], ["O", "4e", 0.2823, 0.0411, 0.7691], ["O", "4e", 0.3269, 0.1953, 0.0883], ["O", "4e", 0.3481, 0.7045, 0.3597], ["O", "4e", 0.374, 0.5547, 0.7097], ["O", "4e", 0.4566, 0.5492, 0.2828], ["O", "4e", 0.4885, 0.7015, 0.6192]], "relaxed_in": "r²SCAN", "starting_structure": "a measured one from the Crystallography Open Database"}, "values": {"electron_mass_mₑ": 3.1, "electron_masses_by_direction_mₑ": {"along c": 1.6, "along a": 3.8, "along b": 18}, "electron_density_of_states_mass_mₑ": 6.2, "effective_density_of_conduction_states_at_300_K_per_cm3": 3.9e+20, "conduction_bottom_at": "near k = (0.21, 0, −0.43)", "distance_to_the_next_conduction_band_eV": 0.0, "hole_mass_mₑ": 3.1, "hole_masses_by_direction_mₑ": {"at 30° from the normal to the ab plane": 2.5, "at 12° from [10−1]": 3.1, "along b": 4.0}, "hole_density_of_states_mass_mₑ": 6.9, "effective_density_of_valence_states_at_300_K_per_cm3": 4.5e+20, "valence_top_at": "near k = (0.21, 0, −0.43)", "distance_to_the_next_valence_band_eV": 0.0}, "ground_state": {"method": "r²SCAN", "program": "dft", "energy_above_hull_meV_per_atom": 0, "magnetic_order": "none"}, "notes_on_the_results": {"notes": ["A check of the slopes at some points suggests that the interpolation makes the holes about 11% too heavy."], "on_the_method": {"known_error": "We have no test on bands as narrow as its electrons' and holes', whose masses depend strongly on the functional, and whose real carriers often hop as small polarons."}}, "run_times": {"this_property": ["r²SCAN single point with band energies, 9 runs (72 atoms, 8 k-points): from 19 s (bands at 20 k-points) to 8.2 min (bands at 262 k-points) on 16 vCPUs, summing to 34 min.", "BoltzTraP2, band interpolation and Boltzmann transport (72 atoms, 25 bands, 641 irreducible k-points): 15 s on 4 vCPUs (AMD EPYC).", "Together these used 9.2 vCPU-hours."]}}